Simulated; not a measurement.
{"formula": "TiSnO4", "space_group": "I4_1md", "property": "core-level binding energy in X-ray photoemission", "of": {"line": "O 1s"}, "method": {"name": "HSE06 without the valence electrons' spin–orbit coupling, with a core electron taken out of one atom in a supercell of 48 atoms, and the valence electrons relaxed (ΔSCF)", "program": "dft", "known_error": "In our tests without moments, this calculation in HSE06 missed 25 measured lines of B to Ti by 0.45 eV on average, mostly on the low side."}, "notes": ["The hole leaves the supercell charged. The DFT code adds 0.48 eV for its periodic images, with the electrons' permittivity of 5.1 to 5.8 that it gives in r²SCAN.", "Counted from the valence band's top, an energy tells as much of that top as of the atom's charge, and a spectrum that is counted from the Fermi level would lie higher.", "The sites of O are numbered as the structure lists them, and a value without a site is the mean over its atoms.", "The energies are the calculation's own, with no measured line to set their scale. In the supercell, the DFT code's search for a lower state of the electrons was off. Satellites, vibrations and surfaces are left out.", "The remaining notes are on the crystal's structure and ground state.", "The gap in r²SCAN is typically 20 to 30% too narrow, by our tests."], "values": {"binding_energy_from_the_valence_band_top_eV": 526.77, "binding_energy_from_the_valence_band_top_by_site_eV": {"O1": 526.85, "O2": 526.7}, "counted_from": "the valence band's top"}, "structure": {"cell": {"a": 6.618, "c": 6.177}, "sites": [["Ti", "4a", 0, 0, 0], ["Sn", "4a", 0, 0, 0.4978], ["O", "8b", 0, 0.1932, 0.7589], ["O", "8b", 0, 0.1965, 0.2363]], "relaxed_in": "r²SCAN", "starting_structure": "a calculated one from the Alexandria database"}, "ground_state": {"method": "r²SCAN", "program": "dft", "energy_above_hull_meV_per_atom": 49, "magnetic_order": "none"}, "notes_on_the_results": {"notes": ["The same calculation in plain r²SCAN gives a mean of 528.19 eV. Part of that difference is the core's own, and alike in all of the element's crystals.", "The remaining notes are on the crystal's structure and ground state.", "Another structure of this formula, one from the Materials Project in space group Cmmm, lies 24 meV per atom below the crystal."]}, "run_times": {"this_property": ["HSE06 single point (12 atoms, 32 k-points): 15 s on 16 vCPUs (AMD EPYC).", "r²SCAN DFPT permittivity and Born charges with their ground state (12 atoms, 5×5×5 k-mesh, further k-points of its own for the field's response): 10 s on 16 vCPUs (AMD EPYC).", "pydefect, image-charge correction: 3 s on 4 vCPUs (AMD EPYC).", "HSE06 ΔSCF core-level binding energy from a ground state and a spin-polarised core-hole run, 2 runs (48 atoms, 2×2×2 k-mesh): 9.3 to 9.8 min each on 16 vCPUs (AMD EPYC).", "r²SCAN single point (12 atoms, 32 k-points): 8 s on 4 vCPUs (AMD EPYC).", "r²SCAN ΔSCF core-level binding energy from a ground state and a spin-polarised core-hole run, 2 runs (48 atoms, 2×2×2 k-mesh): 30 to 38 s each on 16 vCPUs (AMD EPYC).", "Together these used 5.5 vCPU-hours."]}}